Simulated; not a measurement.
{"formula": "Sr2AmVO6", "space_group": "Fm-3m", "property": "electric field gradients and quadrupole couplings", "method": {"name": "r²SCAN", "program": "dft", "known_error": "In our tests on 74 crystals, none a known magnet or with a U, 83 quadrupole couplings lay typically 10% from the measured ones, but small ones can be far off, and in four salts with nearly degenerate d orbitals Fe's Mössbauer splittings were mostly 1.6 to 3 times too large."}, "notes": ["The gradients are for atoms at rest. Vzz is the tensor's principal value of largest size. A coupling is the size of eQVzz/h, for the isotope's tabulated quadrupole moment Q (Stone, IAEA, INDC(NDS)-0833, 2021).", "Spin–orbit coupling is left out, which can move the gradients at and beside Am. In our tests it moved some heavy elements' by next to nothing, and Bi's in Bi₂Se₃ by over half.", "The remaining notes are on the crystal's structure and ground state.", "Nearly all the compounds of Am from which the hull is built are copies of like elements' compounds, so a missing competing phase is likelier than usual.", "A partly filled 5f shell has several states in r²SCAN, and a calculation can end in one that is up to 0.1 eV per atom above the lowest, with another gap and another ranking of the magnetic orders. In our tests against measurement, r²SCAN bound trivalent americium too weakly, by about 0.8 eV for each Am atom, and tetravalent by 0.4. So it can make americium divalent where it really isn't.", "The ground state's moments on americium are the spins alone, without the orbital moments that spin–orbit coupling brings. In trivalent americium, the usual kind, the orbital moment cancels the spin, so americium may really have no moment.", "r²SCAN puts the filled 5f levels of americium too high and the empty ones too low, which can close a gap, and then makes its magnetic order unreliable.", "Without a U, r²SCAN can turn an insulating oxide or halide with moments into a metal.", "r²SCAN can give a metal moments that are too large, or that the real one lacks, and can choose the wrong order."], "caution": "Some of these results are doubtful; see the notes after them.", "structure": {"cell": {"a": 8.197}, "sites": [["Sr", "8c", 0.25, 0.25, 0.25], ["Am", "4a", 0, 0, 0], ["V", "4b", 0.5, 0.5, 0.5], ["O", "24e", 0.2687, 0, 0]], "relaxed_in": "r²SCAN", "starting_structure": "a guess, made by putting other elements into another crystal's structure, with its cell estimated from like compounds, by learned potentials and a fit to DFT's volumes"}, "values": {"sites": {"Sr": {"Vzz_1e21_V_per_m2": -0.52, "asymmetry": 0.0, "isotope": "87Sr", "quadrupole_coupling_size_MHz": 3.85, "highest_NQR_line_MHz": 0.642}, "Am": {"Vzz_1e21_V_per_m2": null}, "V": {"Vzz_1e21_V_per_m2": 2.17, "asymmetry": 0.0, "isotope": "51V", "quadrupole_coupling_size_MHz": 2.73, "highest_NQR_line_MHz": 0.584}, "O": {"Vzz_1e21_V_per_m2": 1.43, "asymmetry": 0.0, "Vzz_axis": "along ⟨100⟩ (towards a neighbouring V)", "isotope": "17O", "quadrupole_coupling_size_MHz": 0.882, "highest_NQR_line_MHz": 0.265}}}, "ground_state": {"method": "r²SCAN", "program": "dft", "energy_above_hull_meV_per_atom": 175, "magnetic_order": "ferromagnetic"}, "notes_on_the_results": {"notes": ["In 10²¹ V/m², Vzz comes out as +17.8 (asymmetry 0.00) at Am. That isn't given as a value, since the f shell may be partly filled, and this calculation can't be relied on for which of its orbitals are filled.", "Among the atoms of O, Vzz lies along 3 different directions.", "By Löwdin's projections, O's p orbital along the axis of Vzz holds 1.58 electrons, and the two across it 1.66 each on average. These counts move charge from anions to cations, so they compare only between sites with like neighbours, and to about 0.03 electron. In our tests an imbalance of under 0.2 electron followed the gradient poorly.", "At Sr and V, a coarser mesh of k-points may change the gradient by up to a quarter, or by 0.04 × 10²¹ V/m² where it is small.", "The gradients are those of the magnetic state, whose order, uneven filling of the orbitals or slight distortion can give a site a gradient or an asymmetry that the structure's symmetry forbids. Where it makes a site's atoms differ, the largest is given. Vzz runs from +0.60 to +1.43 at O. An NQR line leaves out the hyperfine field of that order, which would split it.", "The remaining notes are on the crystal's structure and ground state.", "A distortion to a lower symmetry strains the crystal by up to 1.1% and shifts atoms by up to 0.01 Å, which is averaged out in the structure that is given."]}, "run_times": {"this_property": ["r²SCAN single point with electric field gradients, 2 runs (10 atoms, spin-polarised): 44 s (11×11×11 k-mesh) and 66 s (14×14×14 k-mesh) on 16 vCPUs (Intel Xeon).", "r²SCAN single point (10 atoms, 9×9×9 k-mesh, spin-polarised): 16 s on 16 vCPUs (AMD EPYC).", "Together these used 34 vCPU-minutes."]}}